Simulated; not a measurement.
{"formula": "PtAu3", "space_group": "C2/m", "property": "plasma frequency and Fermi velocity", "method": {"name": "r²SCAN", "program": "The DFT code and BoltzTraP2 26.3.1", "known_error": "In our tests on 28 metals, its plasma frequencies missed the measured ones by 13% in the median and were mostly too high, most of all in the magnets Fe and FeSn, at 1.7 and 2.6 times the measured."}, "notes": ["BoltzTraP2 interpolated the bands from 861 irreducible k-points. The sums over the Fermi surface are at 300 K, without spin–orbit coupling. The plasma frequency is Drude's, unscreened. All electrons are taken to have one mean free path λ, which isn't calculated. Correlations that make electrons heavier are left out."], "structure": {"cell": {"a": 9.522, "b": 2.912, "c": 4.959, "beta": 100.56}, "sites": [["Pt", "2a", 0, 0, 0], ["Au", "2d", 0, 0.5, 0.5], ["Au", "4i", 0.2532, 0, 0.7536]], "relaxed_in": "r²SCAN", "starting_structure": "a calculated one from the Alexandria database"}, "values": {"plasma_frequency_eV": 6.71, "rms_fermi_velocity_1e5_m_per_s": 8.86, "resistivity_times_mean_free_path_1e-16_ohm_m2": 10.2, "lowest_plasma_frequency_eV": 6.42, "highest_plasma_frequency_eV": 6.89, "resistivity_times_mean_free_path_along_best_axis_1e-16_ohm_m2": 8.97, "resistivity_times_mean_free_path_along_worst_axis_1e-16_ohm_m2": 11.8}, "ground_state": {"method": "r²SCAN", "program": "dft", "energy_above_hull_meV_per_atom": 22, "magnetic_order": "none"}, "notes_on_the_results": {"notes": ["The plasma frequency is 6.89 eV at 3° from the normal to the bc plane, 6.80 along b and 6.42 at 3° from c, with a root mean square of 6.71. On their own k-mesh, these sums have 0.37 states per eV and atom at the Fermi level.", "The resistivity times λ is 8.97 × 10⁻¹⁶ Ω m² along b, 10.3 at 4° from the normal to the bc plane and 11.8 at 4° from c, with a harmonic mean of 10.2."]}, "run_times": {"this_property": ["r²SCAN single point with band energies, 2 runs (4 atoms, 640 k-points): 17 s (bands at 282 k-points) and 20 s (bands at 320 k-points) on 4 vCPUs (AMD EPYC).", "r²SCAN single point with band energies (4 atoms, 640 k-points, bands at 861 k-points): 12 s on 16 vCPUs (AMD EPYC).", "BoltzTraP2, band interpolation and Boltzmann transport, 2 runs (4 atoms, 5 bands): 10 s (282 irreducible k-points) and 12 s (861 irreducible k-points) on 4 vCPUs (Intel Xeon).", "Together these used 7.1 vCPU-minutes."]}}